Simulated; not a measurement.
{"formula": "BaBiO2(NO3)", "space_group": "Cm", "property": "dielectric response", "method": {"name": "r²SCAN perturbation theory, at 0 K", "program": "dft", "known_error": "In our tests of r²SCAN on salts of Pb or Bi, without spin–orbit coupling, no electronic permittivity under 10 was compared with a measurement."}, "notes": ["r²SCAN can greatly overstate the polar distortion of a salt of Pb or Bi, and the frequencies and the static permittivity may then be well off.", "The indices and the reflectance, at normal incidence, hold well below the gap and above the vibrations, and the polarisability is by Clausius and Mossotti's relation. A single permittivity is a mean over directions, and the single index and the reflectance follow from the mean electronic permittivity. The principal indices are listed lowest first, and the birefringence is their spread.", "Tensors have x along a and y in the plane of a and b, and a Born tensor is that of the atom at its site's listed position, with a row for each direction of the field. An element's sites are numbered in the structure's order.", "The listed frequencies are harmonic, at Γ and transverse, with each degenerate set given once. Stability away from Γ wasn't calculated."], "caution": "Some of these results are doubtful; see the notes after them.", "values": {"static_permittivity": null, "electronic_permittivity": 3.38, "ionic_permittivity": null, "refractive_index": 1.84, "principal_refractive_indices": [1.797, 1.812, 1.907], "birefringence": 0.11, "reflectance_below_the_gap": 0.087, "electronic_polarisability_Å3_per_formula_unit": 14.1, "static_permittivity_tensor": null, "electronic_permittivity_tensor": [[3.64, 0, 0.01], [0, 3.28, 0], [0.01, 0, 3.23]], "born_charges_e": [{"site": "Ba", "mean": 2.8, "tensor": [[2.53, 0.02, -0.08], [-0.05, 2.59, -0.04], [0.07, 0.14, 3.27]]}, {"site": "Bi", "mean": 3.26, "tensor": [[4.9, -0.12, 0.04], [-0.13, 2.13, 0], [-0.03, 0.01, 2.74]]}, {"site": "N1", "mean": 2.19, "tensor": [[0.49, 0, -1.1], [0, 3.68, 0], [-1.09, 0, 2.41]]}, {"site": "N2", "mean": 2.13, "tensor": [[1.98, 0, 1.23], [0, 3.59, 0], [1.17, 0, 0.83]]}, {"site": "O1", "mean": -1.21, "tensor": [[-0.66, 0, 0.72], [0, -1.05, 0], [0.54, 0, -1.91]]}, {"site": "O2", "mean": -1.18, "tensor": [[-1.61, 0, -0.6], [0, -1.04, 0], [-0.64, 0, -0.88]]}, {"site": "O3", "mean": -1.25, "tensor": [[-0.59, -0.22, 0.17], [-0.41, -2.15, 0.68], [0.21, 0.54, -1.02]]}, {"site": "O4", "mean": -2.25, "tensor": [[-2.97, 1.01, -0.05], [0.21, -1.52, -0.01], [-0.01, -0.05, -2.28]]}, {"site": "O5", "mean": -2.28, "tensor": [[-2.97, 1.0, 0.03], [0.2, -1.55, -0.02], [0, 0.01, -2.32]]}, {"site": "O6", "mean": -1.24, "tensor": [[-1.0, 0.5, -0.24], [0.66, -2.09, 0.4], [-0.24, 0.27, -0.62]]}], "infrared_active_frequencies_cm-1": [15, 33, 68, 70, 77, 91, 91, 96, 97, 106, 114, 122, 128, 134, 138, 140, 148, 154, 158, 169, 173, 185, 228, 248, 290, 325, 370, 390, 401, 425, 471, 536, 558, 707, 715, 732, 733, 822, 825, 1081, 1083, 1363, 1384, 1386, 1419], "permittivity_that_each_adds": null, "other_optical_frequencies_cm-1": [], "highest_polar_longitudinal_frequency_cm-1": 1478}, "structure": {"cell": {"a": 5.741, "b": 15.435, "c": 6.007, "beta": 89.42}, "sites": [["Ba", "4b", 0, 0.1521, 0], ["Bi", "4b", 0.0066, 0.3138, 0.4985], ["N", "2a", 0.0237, 0, 0.5332], ["N", "2a", 0.5406, 0, 0.0296], ["O", "2a", -0.0719, 0, 0.7236], ["O", "2a", 0.7212, 0, 0.1454], ["O", "4b", 0.071, 0.0705, 0.4418], ["O", "4b", 0.2577, 0.2503, 0.7216], ["O", "4b", 0.2558, 0.2486, 0.2758], ["O", "4b", 0.4527, 0.0707, -0.0281]], "relaxed_in": "r²SCAN", "starting_structure": "a calculated one from the Materials Project"}, "ground_state": {"method": "r²SCAN", "program": "dft", "energy_above_hull_meV_per_atom": 0, "magnetic_order": "none"}, "notes_on_the_results": {"notes": ["The static permittivity is too unsure to count as a result. A polar vibration, at 15 cm⁻¹, is too near zero to tell whether the crystal would distort, since for such a vibration a real frequency under 32 cm⁻¹ can't be told from an imaginary one. As calculated, the static permittivity would be 16.3 along b, and from 9.62 to 13.0 in the plane of a and c, with a mean of 13.0. The polar vibrations' mean frequency, weighted by what each adds and taken over inverse squares, is only roughly 30 cm⁻¹.", "The lowest optical vibration's kinetic energy is 91% O, and the highest one's 71% N and 29% O.", "The stiffness against its softest strain is too small, or too uncertain, to tell whether the structure is mechanically stable.", "The remaining notes are on the crystal's structure and ground state.", "The crystal's relaxation moved far from the starting structure.", "Without spin–orbit coupling, a wide gap in r²SCAN of an oxide of Bi is typically within about 10% of the measured edge of absorption."]}, "run_times": {"this_property": ["r²SCAN DFPT Γ-point phonons, permittivity and Born charges with their ground state (16 atoms, 60 k-points, further k-points of its own for the field's response): 72 s on 16 vCPUs (Intel Xeon)."]}}